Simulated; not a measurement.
{"material": "amorphous Hf₃₈Ba₃₇Zr₂₅ oxide", "nominal_atomic_percent": {"Ba": 14.07, "Hf": 14.45, "O": 61.98, "Zr": 9.51}, "how_its_cells_were_made": "The learned potential PET-MAD-S 1.6 cooled 6 melts of about 100 atoms (starting temperature 4400 to 4500 K) at 98 to 99 K/ps, with its pressure corrected to DFT's, to 45% of their starting temperature, and then to 300 K in a few ps. VASP, in r²SCAN+rVV10 without spin, then relaxed each glass's atoms and volume at 0 K. Springs kept the hot anions from pairing. So fast a quench leaves more disorder than a real glass has, and the composition may really crystallise or unmix.", "cell": "Number 2 of 6. One cell's values scatter about the glass's.", "atoms_in_the_cell": {"Ba": 14, "Hf": 15, "O": 62, "Zr": 9}, "structure": {"method": "A learned potential's quench, last relaxed in r²SCAN+rVV10 by our DFT code.", "cubic_cell_side_angstrom": 11.728, "positions_angstrom": {"Ba": [[7.85, 9.79, 11.32], [10.63, 10.04, 8.77], [4.49, 6.27, 10.83], [2.3, 0.01, 2.51], [0.32, 5.64, 7.99], [2.78, 2.95, 6.8], [4.45, 6.48, 5.76], [6.02, 2.6, 4.99], [5.89, 1.82, 0.25], [7.1, 7.47, 2.57], [10.91, 1.87, 0.5], [9.31, 4.48, 3.02], [4.52, 10.33, 5.27], [8.84, 5.42, 10.05]], "Hf": [[9.4, 3.16, 7.04], [2.45, 4.05, 1.92], [1.43, 8.64, 5.03], [11.71, 1.88, 8.82], [1.15, 8.16, 10.68], [7.08, 8.44, 7.88], [9.75, 11.69, 3.22], [7.8, 5.59, 5.76], [3.38, 8.87, 8.42], [5.85, 3.86, 8.55], [0.07, 2.29, 4.18], [2.68, 2.94, 10.46], [7.92, 11.34, 6.39], [0.08, 5.57, 0.44], [4.39, 9.64, 0.35]], "O": [[0.89, 8.87, 3.03], [0.59, 7.53, 0.92], [3.63, 11.0, 7.79], [9.93, 9.6, 3.66], [6.76, 0.66, 9.81], [0.89, 0.23, 8.01], [3.32, 5.87, 1.54], [5.1, 2.19, 7.65], [11.41, 4.15, 4.66], [0.81, 5.37, 2.38], [6.07, 4.83, 6.86], [9.28, 8.35, 1.27], [10.16, 3.15, 9.12], [1.35, 3.36, 8.88], [8.34, 11.59, 1.77], [11.66, 6.53, 10.36], [11.64, 9.61, 6.16], [5.19, 0.74, 3.36], [11.01, 0.4, 4.84], [5.76, 11.02, 0.91], [2.73, 11.04, 0.15], [9.07, 6.77, 4.59], [8.94, 0.94, 7.37], [0.02, 7.15, 5.3], [8.37, 2.4, 11.41], [3.93, 4.05, 9.36], [1.25, 1.36, 10.5], [10.1, 4.78, 0.61], [4.25, 10.04, 10.02], [9.32, 5.19, 7.21], [2.9, 8.52, 6.48], [3.86, 1.27, 9.85], [5.85, 8.27, 0.26], [6.07, 0.32, 6.34], [6.79, 10.4, 7.98], [7.73, 3.07, 8.34], [11.31, 2.42, 6.83], [2.4, 7.29, 9.21], [8.03, 0.08, 4.44], [11.19, 11.21, 1.86], [2.06, 10.56, 4.87], [10.13, 1.99, 3.02], [8.35, 8.04, 9.28], [1.11, 2.44, 2.46], [8.8, 9.44, 6.57], [11.36, 9.45, 11.23], [10.28, 0.61, 9.85], [5.17, 7.93, 8.31], [6.95, 7.35, 6.25], [2.53, 7.13, 4.1], [3.59, 2.98, 0.61], [2.78, 4.17, 3.91], [6.78, 5.27, 4.07], [1.68, 1.43, 5.1], [6.46, 4.8, 10.17], [2.11, 5.31, 6.3], [6.38, 9.53, 3.7], [8.39, 3.49, 5.38], [3.68, 9.21, 2.28], [2.86, 8.19, 0.02], [1.57, 9.69, 9.33], [1.35, 4.11, 11.69]], "Zr": [[9.99, 8.43, 5.2], [2.42, 7.66, 2.06], [1.25, 5.46, 4.52], [6.61, 11.23, 2.8], [5.31, 0.3, 8.36], [11.02, 9.17, 1.54], [8.54, 1.67, 9.65], [2.49, 11.45, 9.98], [0.78, 11.58, 6.02]]}}, "density": {"method": "The volume that VASP's r²SCAN+rVV10 gave after the learned potential's quench.", "known_error": "It was 4% from the measured density (root mean square) in 45 oxide glasses and dense films.", "g_per_cm3": 6.6}, "thermal_conductivity": {"method": "Calculated by the harmonic theory of Allen and Feldman, in r²SCAN+rVV10 without spin, by our plane-wave PAW DFT code. That relaxed the cell's atoms again at its volume, to 0.003 eV/Å, and found its force constants by perturbation theory, at 500 eV and Γ. They were interpolated to 4×4×4 wavevectors, with the long-ranged forces of the Born charges. A mode's diffusivity sums its couplings to the others by the heat flux, and we gave that sum's delta function a Gaussian's standard deviation of 0.94 meV, which is four spacings of the lower half of the modes. The modes have Bose–Einstein statistics, and the structure is frozen at every temperature. Anharmonicity, the long free paths of sound waves, any electrons' heat and a film's interfaces are left out.", "known_error": "It usually reads low, and it failed its check on films. For about 55 bulk oxide glasses at room temperature, it gave a median 0.8 of the measured value, and 0.65 to 1.1 for eight in ten. About a quarter of those were measured as diffusivities, which we multiplied by our own heat capacities. For 19 oxide and nitride films the median was 0.8 too, but that range was 0.5 to 1.6, and it predicted the changes between one laboratory's films no better than assuming none. In–Zn and In–Ga–Zn oxides read 0.45 to 0.75, and no oxide of Hf or Zr could be checked. Other temperatures are nearly unchecked, and the cold values can be much lower still, as Si₃N₄'s was at 100 K.", "cautions": ["Some of these results are doubtful; see the notes after them."], "at_300_k_w_per_m_k": 0.592, "along_x_y_and_z_at_300_k_w_per_m_k": [0.608, 0.601, 0.567], "by_temperature_w_per_m_k": {"100 K": 0.323, "150 K": 0.425, "200 K": 0.501, "250 K": 0.554, "300 K": 0.592, "400 K": 0.638, "500 K": 0.664, "600 K": 0.679}, "notes_on_the_results": {"cautions": ["In this cell, some interpolated modes away from Γ are imaginary, and are left out."]}}, "dielectric_response": {"method": "Perturbation theory in r²SCAN+rVV10 by our DFT code, on a shifted 2×2×2 mesh, with the ions' part from the harmonic modes at Γ. One soft mode can dominate that part in a cell.", "known_error": "These weren't themselves checked against measurements. In 356 oxide cells both constants were a median 2% above those of a method in VASP, whose static constant erred by about 25% against measured oxides. That one was 1.6 to 1.8 times too high for five of nine films with much La or Zr, and only 0.4 to 0.6 of the four highest measured constants, those of Nb₂O₅, SrTa₂O₆, LaLuO₃ and a bismuth borate.", "electronic_dielectric_constant": 3.77, "static_dielectric_constant": 17.6, "mean_born_charges_e": {"Ba": 2.77, "Hf": 4.52, "O": -2.38, "Zr": 4.55}}, "run_times": ["r²SCAN+rVV10 relaxation, perturbation theory with a field and Allen–Feldman sums in our DFT code (100 atoms): 866 s on 16 vCPUs (AMD EPYC)."]}